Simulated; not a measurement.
{"formula": "Cr2Pd2C", "space_group": "R-3m", "property": "relaxed structure and formation energy", "method": {"name": "r²SCAN", "program": "dft", "known_error": "On magnetic metals in our tests, it missed measured formation enthalpies by 0.08 eV per atom and volumes by 2% on average. Its competing phases and elements may have used any of our builds. Put on one zero, their energies agreed within 0.13 meV per atom in nine of ten, but about one magnetic run in fifty ended in another state."}, "notes": ["A learned potential took the relaxation's first steps, and DFT finished it. No distortion of lower symmetry was looked for, except any that an order of spins or orbitals brings, so the crystal may be unstable against one.", "The hull is built from a list of measured and predicted phases of these elements, in the same method. Most of those were relaxed by a learned potential and then loosely by DFT, which in a few left the potential's cell as it was.", "In our tests the cohesive energies of 22 transition metals missed by 0.4 eV per atom on average, and a compound carries its elements' errors in proportion.", "The states at the Fermi level are averaged over about 0.1 eV.", "Our list of phases has no other structure of this formula, so none was compared.", "r²SCAN puts the magnetic metals Cr, Fe and Co too low in energy beside many of their compounds, so one that has been made can seem unstable, most of all where that element is among its competing phases. In our tests, the formation energies of CoSb, Co₂P, Zr₂Co, HfCo₂, FeGe, FeSi and Cr₃Si lay about 0.1 to 0.2 eV per atom above measured ones, but those of Pt's alloys with Cr or Fe (CrPt₃, FePt, FePt₃ and Fe₃Pt) lay about as far below.", "r²SCAN can give a metal moments that are too large, or that the real one lacks, and can choose the wrong order."], "caution": "Some of these results are doubtful; see the notes after them.", "structure": {"cell": {"a": 2.848, "c": 26.15}, "sites": [["Cr", "6c", 0, 0, 0.3759], ["Pd", "6c", 0, 0, 0.1227], ["C", "3a", 0, 0, 0]], "relaxed_in": "r²SCAN", "before_relaxation": {"source": "a calculated one, made by putting other elements into a structure from the Materials Project or the Crystallography Open Database and relaxing it with the learned potential PET-OMat", "space_group": "R-3m", "cell": {"a": 2.809, "c": 26.287}, "sites": [["Cr", "6c", 0, 0, 0.3745], ["Pd", "6c", 0, 0, 0.1219], ["C", "3a", 0, 0, 0]]}}, "values": {"formation_energy_eV_per_atom": -0.02, "energy_above_hull_meV_per_atom": 100, "cohesive_energy_eV_per_atom": 4.58, "band_gap_eV": 0.0, "states_at_fermi_level_per_eV_per_atom": 0.72, "unenhanced_sommerfeld_coefficient_mJ_per_K2_per_mol_of_atoms": 1.69, "density_g_per_cm3": 8.92, "volume_Å3_per_atom": 12.25, "magnetic_order": "antiferromagnetic", "kind_of_order_is_decided_in_this_method": true, "net_moment_μB_per_formula_unit": 0.0, "dimensions_of_bonding": 3, "is_polar": false, "nearest_neighbours_Å": {"Cr–C": 1.99, "Cr–Pd": 2.66}, "neighbours": {"Cr": "3 C at 1.99 Å, 3 Pd at 2.66 Å and 9 Cr (3 at 2.77 and 6 at 2.85 Å)", "Pd": "3 Cr at 2.66 Å and 9 Pd (3 at 2.83 and 6 at 2.85 Å)", "C": "6 Cr at 1.99 Å [CCr₆ octahedron]"}, "lowest_mixture_of_other_formulas": [{"formula": "CrPd", "space_group": "P4/mmm", "share_of_atoms": 0.8, "formation_energy_eV_per_atom": -0.149, "structure_is_by_analogy": true}, {"formula": "C", "share_of_atoms": 0.2}], "energy_above_that_mixture_meV_per_atom": 100}, "notes_on_the_results": {"notes": ["Through its 3 C, Cr shares edges with 3 Cr, and corners with 9 Cr (Cr–C–Cr 92 to 180°). That count leaves out Pd.", "The formation energy is relative to antiferromagnetic bcc Cr, fcc Pd (ferromagnetic in r²SCAN, unlike the real metal; the moments lower that metal by about 10 meV per Pd atom) and graphite.", "In its magnetic order, a distortion strains the crystal by up to 1.1% and shifts atoms by up to 0.08 Å, which is averaged out in the structure that is given."]}, "run_times": {"relaxation_and_ground_state": ["The learned potential PET-OMat, first guess at the structure, which DFT may not use (5 atoms): 13 s on 4 vCPUs (AMD EPYC).", "r²SCAN single point, 12 runs: from 6 s (5 atoms, 169 k-points, spin-polarised) to 25 s (5 atoms, 1,568 k-points, spin-polarised) on 4 vCPUs (AMD EPYC), summing to 2.4 min.", "r²SCAN single point, 15 runs (spin-polarised): from 8 s (10 atoms, 392 k-points, light settings) to 42 s (20 atoms, 392 k-points) on 16 vCPUs (AMD EPYC), summing to 4.4 min.", "r²SCAN relaxation, 10 runs (spin-polarised): from 9 s (5 atoms, 784 k-points, 6 steps) to 66 s (20 atoms, 392 k-points, 6 steps) on 16 vCPUs (AMD EPYC), summing to 4.5 min.", "r²SCAN relaxation (5 atoms, 784 k-points, 6 steps): 16 s on 4 vCPUs (AMD EPYC).", "r²SCAN single point with band energies (20 atoms, 392 k-points, bands at 248 k-points, spin-polarised): 86 s on 16 vCPUs (AMD EPYC).", "Together these used 3.0 vCPU-hours."]}}